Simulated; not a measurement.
{"formula": "BaAl2Ti2O8", "space_group": "P-3", "property": "band gap under pressure", "method": {"name": "r²SCAN, from cells of slightly less and more volume with the shape and atoms relaxed, at 0 K", "program": "dft", "known_error": "In our tests of r²SCAN on nine mostly stiff crystals without moments, the gap's dE/d ln V was on average 1.0 eV from the measured one and its dE/dP 7 meV per GPa, though a soft crystal's error per GPa can be many times that."}, "notes": ["The remaining notes are on the crystal's structure and ground state.", "In a wide-gap oxide of Ti, V, Nb, Ta, Mo or W, the gap in r²SCAN is typically 0 to 15% below the measured edge of absorption, by our tests."], "values": {"gap_slope_with_pressure_meV_per_GPa": 16.1, "gap_slope_with_log_volume_eV": -1.22, "least_direct_gap_slope_with_log_volume_eV": -1.26, "hydrostatic_bulk_modulus_GPa": 76.3}, "structure": {"cell": {"a": 5.543, "c": 7.996}, "sites": [["Ba", "1a", 0, 0, 0], ["Al", "2d", "1/3", "2/3", 0.2791], ["Ti", "2d", "1/3", "2/3", 0.716], ["O", "2d", "1/3", "2/3", 0.4961], ["O", "6g", 0.0062, 0.4122, 0.2012]], "relaxed_in": "r²SCAN", "starting_structure": "a calculated one, made by putting other elements into a structure from the Materials Project or the Crystallography Open Database and relaxing it with the learned potential PET-OMat"}, "ground_state": {"method": "r²SCAN", "program": "dft", "energy_above_hull_meV_per_atom": 60, "band_gap_eV": 5.29, "magnetic_order": "none"}, "notes_on_the_results": {"notes": ["With 2% less and more volume (steps of 0.02 in ln V), and the shape and atoms relaxed, the pressure changes by +1.62 and −1.43 GPa, which is a bulk modulus of 76.3 GPa. Each 1% of volume changes a by 0.25% and c by 0.49%.", "The r²SCAN gap changes by +24 meV when squeezed and by −25 meV when stretched, so dE/d ln V is −1.22 eV and dE/dP is 16.1 meV per GPa.", "The least direct gap changes by +25 meV when squeezed and by −25 meV when stretched, so its dE/d ln V is −1.26 eV and its dE/dP is 16.4 meV per GPa."]}, "run_times": {"this_property": ["r²SCAN relaxation in a fixed cell, 5 runs (13 atoms, 192 k-points): from 9 s (1 step) to 16 s (6 steps) on 16 vCPUs (AMD EPYC), summing to 61 s.", "r²SCAN single point with band energies, 3 runs (13 atoms, 48 k-points): from 11 s (bands at 38 k-points) to 13 s (bands at 37 k-points) on 4 vCPUs (AMD EPYC), summing to 35 s.", "Together these used 19 vCPU-minutes."]}}